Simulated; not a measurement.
{"material": "amorphous Zr₆₁Al₃₉ oxynitride with 44% N", "nominal_atomic_percent": {"Al": 15.73, "N": 26.25, "O": 33.41, "Zr": 24.6}, "how_its_cells_were_made": "The learned potential PET-MAD-S 1.6 cooled 6 melts of about 99 atoms (starting temperature 3500 to 4200 K) at 77 to 260 K/ps, with its pressure corrected to DFT's, to 45% of their starting temperature, and then to 300 K in a few ps. VASP, in r²SCAN+rVV10 without spin, then relaxed each glass's atoms and volume at 0 K. Springs kept the hot anions from pairing. So fast a quench leaves more disorder than a real glass has, and the composition may really crystallise or unmix.", "cell": "Number 4 of 6. One cell's values scatter about the glass's.", "atoms_in_the_cell": {"Al": 15, "N": 27, "O": 34, "Zr": 26}, "structure": {"method": "A learned potential's quench, last relaxed in r²SCAN+rVV10 by our DFT code.", "cubic_cell_side_angstrom": 10.831, "positions_angstrom": {"Al": [[9.46, 3.6, 0.82], [0.25, 10.72, 1.11], [9.52, 9.1, 8.99], [3.29, 1.84, 8.55], [5.93, 9.26, 2.0], [3.09, 4.98, 3.5], [3.72, 8.42, 3.73], [6.65, 5.87, 7.52], [8.92, 5.81, 3.06], [2.1, 9.58, 6.06], [4.72, 0.96, 0.45], [8.78, 10.14, 2.11], [9.93, 9.35, 6.41], [2.7, 10.38, 2.07], [9.74, 6.62, 6.22]], "N": [[6.15, 7.85, 0.8], [10.4, 9.08, 2.56], [0.42, 5.69, 7.14], [9.59, 0.15, 5.58], [9.43, 10.11, 0.37], [3.24, 1.1, 10.21], [7.26, 9.99, 3.11], [2.88, 6.8, 3.24], [5.89, 4.33, 8.52], [0.57, 8.77, 5.41], [1.27, 0.88, 2.46], [5.9, 7.23, 6.28], [3.16, 6.35, 7.98], [9.46, 4.15, 2.53], [10.31, 6.01, 4.42], [3.33, 3.57, 7.94], [1.91, 3.71, 2.9], [8.52, 4.64, 10.32], [2.37, 9.08, 7.85], [5.54, 7.73, 3.5], [4.84, 4.8, 2.82], [4.37, 2.36, 4.62], [10.47, 10.6, 8.14], [0.34, 6.04, 9.89], [10.0, 2.67, 8.31], [7.94, 10.13, 8.72], [8.47, 5.39, 7.05]], "O": [[5.72, 5.18, 0.23], [8.74, 8.11, 5.53], [8.57, 2.18, 0.34], [1.78, 9.84, 0.63], [6.71, 10.42, 5.7], [5.7, 2.41, 0.74], [3.79, 1.23, 2.04], [9.65, 2.83, 5.21], [7.14, 2.67, 3.69], [1.82, 1.18, 7.92], [9.4, 0.74, 2.98], [7.28, 1.76, 8.95], [3.57, 5.02, 5.26], [3.67, 8.87, 5.51], [2.92, 3.91, 10.77], [5.84, 10.42, 0.42], [8.65, 6.8, 1.62], [4.75, 1.34, 7.65], [6.29, 7.03, 8.97], [0.54, 6.67, 1.78], [9.97, 7.96, 7.62], [0.45, 1.09, 10.6], [0.37, 3.59, 0.42], [1.72, 0.42, 5.37], [7.51, 5.59, 4.13], [7.04, 2.16, 6.25], [4.19, 9.44, 2.27], [1.4, 3.08, 5.57], [3.25, 6.46, 0.1], [0.33, 8.67, 9.76], [2.12, 9.37, 3.45], [6.12, 4.63, 6.0], [5.31, 9.61, 8.35], [8.6, 7.86, 10.0]], "Zr": [[2.47, 1.97, 4.12], [5.38, 2.82, 2.82], [0.04, 1.51, 6.87], [4.98, 3.07, 6.56], [6.58, 0.41, 7.56], [5.47, 5.96, 4.56], [2.21, 4.75, 6.74], [9.18, 1.0, 9.61], [1.92, 2.25, 0.74], [1.15, 7.25, 8.38], [6.93, 8.6, 4.9], [1.47, 5.38, 0.53], [7.99, 3.95, 5.49], [9.87, 4.68, 8.59], [7.41, 6.37, 10.79], [1.57, 10.43, 9.28], [10.19, 7.93, 0.67], [0.86, 7.58, 3.62], [7.96, 0.87, 4.46], [0.17, 10.53, 3.99], [0.01, 4.0, 3.93], [4.12, 5.03, 9.39], [6.56, 9.04, 9.82], [6.87, 3.33, 10.12], [4.67, 6.57, 1.52], [4.29, 8.08, 7.39]]}}, "density": {"method": "The volume that VASP's r²SCAN+rVV10 gave after the learned potential's quench.", "known_error": "It was 4% from the measured density (root mean square) in 45 oxide glasses and dense films.", "g_per_cm3": 4.83}, "thermal_conductivity": {"method": "Calculated by the harmonic theory of Allen and Feldman, in r²SCAN+rVV10 without spin, by our plane-wave PAW DFT code. That relaxed the cell's atoms again at its volume, to 0.003 eV/Å, and found its force constants by perturbation theory, at 500 eV and Γ. They were interpolated to 4×4×4 wavevectors, with the long-ranged forces of the Born charges. A mode's diffusivity sums its couplings to the others by the heat flux, and we gave that sum's delta function a Gaussian's standard deviation of 1.3 meV, which is four spacings of the lower half of the modes. The modes have Bose–Einstein statistics, and the structure is frozen at every temperature. Anharmonicity, the long free paths of sound waves, any electrons' heat and a film's interfaces are left out.", "known_error": "It usually reads low, and it failed its check on films. For about 55 bulk oxide glasses at room temperature, it gave a median 0.8 of the measured value, and 0.65 to 1.1 for eight in ten. About a quarter of those were measured as diffusivities, which we multiplied by our own heat capacities. For 19 oxide and nitride films the median was 0.8 too, but that range was 0.5 to 1.6, and it predicted the changes between one laboratory's films no better than assuming none. In–Zn and In–Ga–Zn oxides read 0.45 to 0.75, and no oxide of Hf or Zr could be checked. Other temperatures are nearly unchecked, and the cold values can be much lower still, as Si₃N₄'s was at 100 K.", "at_300_k_w_per_m_k": 0.974, "along_x_y_and_z_at_300_k_w_per_m_k": [0.942, 1.0, 0.977], "by_temperature_w_per_m_k": {"100 K": 0.442, "150 K": 0.639, "200 K": 0.788, "250 K": 0.896, "300 K": 0.974, "400 K": 1.07, "500 K": 1.13, "600 K": 1.16}}, "dielectric_response": {"method": "Perturbation theory in r²SCAN+rVV10 by our DFT code, on a shifted 2×2×2 mesh, with the ions' part from the harmonic modes at Γ. One soft mode can dominate that part in a cell.", "known_error": "These weren't themselves checked against measurements. In 356 oxide cells both constants were a median 2% above those of a method in VASP, whose static constant erred by about 25% against measured oxides. That one was 1.6 to 1.8 times too high for five of nine films with much La or Zr, and only 0.4 to 0.6 of the four highest measured constants, those of Nb₂O₅, SrTa₂O₆, LaLuO₃ and a bismuth borate.", "electronic_dielectric_constant": 5.38, "static_dielectric_constant": 20.8, "mean_born_charges_e": {"Al": 2.86, "N": -3.08, "O": -2.53, "Zr": 4.85}}, "notes_on_the_results": {"remarks": ["1 of the 6 melts showed Bragg peaks at first, and ended amorphous only when cooled again, faster."]}, "run_times": ["r²SCAN+rVV10 relaxation, perturbation theory with a field and Allen–Feldman sums in our DFT code (102 atoms): 534 s on 16 vCPUs (AMD EPYC)."]}